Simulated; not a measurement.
{"formula": "Cs4USe4", "space_group": "I-42m", "property": "orbital make-up of the electronic states", "method": {"name": "r²SCAN+rVV10, with Löwdin's projections of the states", "program": "our DFT code", "known_error": "In our tests on 61 crystals, our DFT code and VASP agreed within 0.05 eV on a centre and 1 point on a share nine times in ten, but another choice of orbitals often changes a share by 10 to 60% of itself, and typically moves a centre by 0.1 eV, or by 0.3 for an early metal's d and 0.7 for a metal's p."}, "notes": ["Our DFT code projects the states on free atoms' orbitals, made orthogonal by Löwdin's method, and our own script averages over energy, so counts and shares are approximate.", "A shell's centre is the mean energy of the middle 80% of its filled states, over all its element's atoms, and its marks are the means around their 10% and 90% points. Its count includes its share of the bonds, so a formally empty shell has one too.", "Energies are from the valence-band top, and states are counted down to −12 eV, or −17 for Cs 5p, U 6d and Se 4p. A shell may have gaps between its marks, so its centre is a mean and needn't be a level. Weight in a distant band can pull a mark far out, and the centre too.", "In reality the 5f states of U are much changed by spin–orbit coupling and by correlation, which are left out, so their figures are only a rough guide.", "The shares of the highest filled and the lowest empty state are means over any states that are degenerate with them. Those within 0.3 eV can differ, since a flatter band nearby can outweigh that state.", "The rest of the states lies in shells that aren't named, such as most elements' outer s, or in no orbital, as between the atoms. Most metals' empty p shells aren't projected on, so their neighbours' counts and shares take in part of that weight.", "The empty d shell of Cs isn't projected on, so the other atoms' shares take in part of that weight.", "The d shell of U is wide enough to take in part of the neighbours' states, so its weight in the filled states can be too high.", "These states are calculated without spin–orbit coupling, which would split Cs 5p and Se 4p.", "The remaining notes are on the crystal's structure and ground state.", "A partly filled 5f shell has several states in r²SCAN, and a calculation can end in one that is up to 0.1 eV per atom above the lowest, with another gap and another ranking of the magnetic orders.", "The ground state's moments on uranium are the spins alone, without the orbital moments that spin–orbit coupling brings. The real moments on uranium, and their order, may be quite different, or they may vanish.", "r²SCAN puts the filled 5f levels of uranium too high and the empty ones too low, so the real gap may be much wider than r²SCAN's.", "With spin–orbit coupling a gap in r²SCAN+rVV10 is usually too narrow, so it needn't be nearer the real one than the gap without.", "r²SCAN+rVV10 can choose the wrong magnetic order, or give one to a crystal that really has none."], "caution": "The crystal's structure or ground state is in some doubt; see the notes after the results.", "values": {"filled_shells": {"Cs 5p": {"electrons_per_atom": 5.9, "centre_eV": -8.54, "lower_mark_eV": -8.9, "upper_mark_eV": -8.4}, "U 6d": {"electrons_per_atom": 2.7, "centre_eV": null, "lower_mark_eV": null, "upper_mark_eV": -1.5}, "U 5f": {"electrons_per_atom": 2.8, "centre_eV": -0.43, "lower_mark_eV": -1.8, "upper_mark_eV": 0.0}, "Se 4p": {"electrons_per_atom": 4.9, "centre_eV": -1.34, "lower_mark_eV": -2.1, "upper_mark_eV": -0.9}}, "shares_within_0.3_eV_of_the_valence_band_top_percent": {"U 5f": 87, "Se 4p": 5, "U 6d": 3, "the rest": 6}, "shares_within_0.3_eV_of_the_conduction_band_bottom_percent": {"U 5f": 92, "U 6d": 4, "Se 4p": 3, "the rest": 1}, "shares_of_the_highest_filled_state_percent": {"U 5f": 82, "Se 4p": 6, "the rest": 11}, "shares_of_the_lowest_empty_state_percent": {"U 5f": 93, "U 6d": 3, "Se 4p": 3, "the rest": 1}, "other_spins_edge_below_the_valence_band_top_eV": 0.68, "other_spins_edge_above_the_conduction_band_bottom_eV": 0.92, "top_and_bottom_have_opposite_spins": false}, "structure": {"cell": {"a": 7.346, "c": 14.594}, "sites": [["Cs", "8i", 0.1949, 0.1949, 0.3563], ["U", "2a", 0, 0, 0], ["Se", "8i", 0.2077, 0.2077, 0.1098]], "relaxed_in": "r²SCAN+rVV10", "starting_structure": "a calculated one from the Alexandria database"}, "ground_state": {"method": "r²SCAN+rVV10", "program": "our DFT code", "energy_above_hull_meV_per_atom": 72, "magnetic_order": "ferromagnetic", "kind_of_order_is_decided_in_this_method": false}, "notes_on_the_results": {"notes": ["Part of U 6d lies far down, among the s bands, which pull its lower mark down to −11.0 eV, and can pull its centre too, which comes out at −2.81 eV, so neither is given as a value.", "The highest energy at which Cs 5p holds most of the states is −8.34 eV, and the next band begins 5.85 eV above that.", "The remaining notes are on the crystal's structure and ground state.", "The magnetic order is undecided, since the lowest states are too close to rank with confidence."]}, "run_times": {"this_property": ["Our DFT code, r²SCAN+rVV10 single point with density of states (9 atoms, 5×5×5 k-mesh, 9×9×9 k-mesh for the density of states, spin-polarised): 92 s on 16 vCPUs (AMD EPYC)."]}}